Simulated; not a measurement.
{"formula": "Sc3PdCu2Al3", "space_group": "P-62m", "property": "electric field gradients and quadrupole couplings", "method": {"name": "r²SCAN", "program": "our DFT code", "known_error": "In our tests on 74 crystals, 83 quadrupole couplings of various elements lay typically 10% from the measured ones, and within 25% four times in five, though small ones can be far off."}, "notes": ["The gradients are for atoms at rest. Vzz is the tensor's principal value of largest size. A coupling is the size of eQVzz/h, for the isotope's tabulated quadrupole moment Q (Stone, IAEA, INDC(NDS)-0833, 2021).", "The gradient at Pd is what is left of large parts that cancel. In our repeats of gradients over 0.3 × 10²¹ V/m² that passed our other checks, our DFT code's and VASP's sizes differed by over a quarter at 3 of 36 sites of Pd and 12 of 55 of Pt."], "caution": "Some of these results are doubtful; see the notes after them.", "structure": {"cell": {"a": 7.013, "c": 3.579}, "sites": [["Sc", "3f", 0.4116, 0, 0], ["Pd", "1a", 0, 0, 0], ["Cu", "2d", "1/3", "2/3", 0.5], ["Al", "3g", 0.7403, 0, 0.5]], "relaxed_in": "r²SCAN", "starting_structure": "a calculated one from the Open Quantum Materials Database"}, "values": {"sites": {"Sc": {"Vzz_1e21_V_per_m2": -0.84, "asymmetry": 0.91, "isotope": "45Sc", "quadrupole_coupling_size_MHz": 4.48, "highest_NQR_line_MHz": 0.874}, "Pd": {"Vzz_1e21_V_per_m2": 6.56, "asymmetry": 0.0, "isotope": "105Pd", "quadrupole_coupling_size_MHz": 105, "highest_NQR_line_MHz": 31.4}, "Cu": {"Vzz_1e21_V_per_m2": 4.62, "asymmetry": 0.0, "Vzz_axis": "along c", "isotope": "63Cu", "quadrupole_coupling_size_MHz": 24.6, "highest_NQR_line_MHz": 12.3}, "Al": {"Vzz_1e21_V_per_m2": 0.66, "asymmetry": 0.56, "isotope": "27Al", "quadrupole_coupling_size_MHz": 2.33, "highest_NQR_line_MHz": 0.663}}}, "ground_state": {"method": "r²SCAN", "program": "our DFT code", "energy_above_hull_meV_per_atom": 15, "magnetic_order": "none"}, "notes_on_the_results": {"notes": ["By Löwdin's projections, Cu's d orbitals hold 9.66 electrons, and dxy + dx²−y² − (dxz + dyz)/2 − dz² is −0.01, with z along the axis of Vzz. These counts move charge from anions to cations, so they compare only between sites with like neighbours, and to about 0.03 electron. A positive imbalance makes Vzz more positive, but uneven p orbitals, which aren't counted, often outweigh it.", "At Sc, Pd and Al, a coarser mesh of k-points may change the gradient by up to a quarter, or by 0.04 × 10²¹ V/m² where it is small.", "Where the asymmetry is near 1, Vzz's sign and axis say little."]}, "run_times": {"this_property": ["Our DFT code, r²SCAN single point with electric field gradients (9 atoms, 3,312 k-points): 19 s on 16 vCPUs (AMD EPYC).", "Our DFT code, r²SCAN single point with electric field gradients (9 atoms, 1,458 k-points): 32 s on 4 vCPUs (AMD EPYC).", "Our DFT code, r²SCAN single point (9 atoms, 686 k-points): 30 s on 4 vCPUs (AMD EPYC).", "Together these used 9.2 vCPU-minutes."]}}